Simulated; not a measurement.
{"reaction": "Sc(iPrCp)3 → Sc(iPrCp)2 + iPrCp", "what": "Loss of iPrCp from tris(isopropylcyclopentadienyl)scandium as a radical, in the gas", "ligands": {"iPrCp": "isopropylcyclopentadienyl"}, "about": "Each species is calculated as one uncharged molecule in vacuum, in its lowest form found, whatever its form in a real solid, liquid or vapour. Molecules are chosen to fill series, and some have never been made.", "series": ["Loss of iPrCp from M(iPrCp)3 as a radical, in the gas", "Loss of X from ScX3 as a radical, in the gas"], "method": {"program": "The DFT code, in Gaussian basis sets, with all electrons and scalar relativity (X2C).", "structures": "Shapes, conformers and spins were searched with the learned potential OrbMol-v2. The lowest few of each spin were then relaxed in PBE0-D3(BJ), which also gave the harmonic vibrations. That used x2c-TZVPPall on C and H, and the energies' basis on other atoms.", "energies": "Single points on those structures, each with a search for lower electronic states, in x2c-TZVPPall (quadruple zeta from K on) with added diffuse functions, and with no counterpoise correction. Open shells are unrestricted, and so is a singlet where that lowers it. Each species has the spin that is lowest in ωB97M-V, which is the main method. ωB97M(2) is a double hybrid. Its second-order term can fail badly for a partly filled d shell, above all in the first row.", "thermal_terms": "An ideal gas at 1 bar, of rigid rotors with PBE0-D3(BJ)'s unscaled harmonic vibrations. The entropy of modes under about 100 cm⁻¹ is damped by Grimme's formula. Only one conformer counts, so entropies and free energies of floppy molecules are rough. All the methods share these terms, and the spin–orbit shift.", "charges_and_bond_orders": "Intrinsic charges and spin populations come from the DFT code's own form of intrinsic atomic orbitals, and bond orders are Wiberg–Mayer indices in similar orbitals.", "spin_orbit_coupling": "Only degenerate radicals' first-order lowering is counted, from their PBE0 orbitals, or for a free atom from the DFT code's built-in PBE atom."}, "check_against_measurements": "This reaction counts as unchecked, as the check had too few cases like it. On 30 measured transition metals' bond enthalpies (nearly all to F, Cl or methyl, and none of them to Zr or Hf), ωB97M-V is off by a mean of 18 kJ/mol (4.8%), and passes the marks that were set beforehand.", "check_of_the_search": "Of 139 random reactions that were searched again, with 2.5 times the effort and other random starts, 0 of 263 species and 2 of 32 saddles came out over 4 kJ/mol lower. The largest fall in a barrier was 41 kJ/mol (13%). The reaction enthalpies moved by a mean of 0.1 kJ/mol (0.04%). That leaves out 1 whose repeat hadn't ended.", "products_less_reactants": {"enthalpy_at_298_K_kJ_per_mol": {"ωB97M-V": 301.0, "PBE0-D3(BJ)": 287.3, "r²SCAN-D4": 286.0, "ωB97M(2)": 322.5}, "agreement": "The 4 values agree on its sign. They span 37 kJ/mol, or 12% of ωB97M-V's.", "its_parts_kJ_per_mol": {"ωB97M-V electronic energy": 317.7, "spin–orbit shift": 0.0, "PBE0-D3(BJ) zero-point energy": -18.3, "heating to 298 K": 1.5}, "PBE0-D3(BJ)_entropy_at_298_K_J_per_mol_K": 243, "ωB97M-V_Gibbs_energy_at_1_bar_kJ_per_mol": {"298 K": 228, "500 K": 178, "700 K": 129}, "D3(BJ)_dispersion's_part_of_PBE0's_value_kJ_per_mol": 46.4}, "the_broken_bond_in_PBE0-D3(BJ)": {"ligand": "iPrCp", "binds": "by 5 of its 5 possible donor atoms", "distances_Å": {"Sc–C": [2.492, 2.501, 2.567, 2.623, 2.675]}, "sum_of_those_bonds'_orders": 0.96, "ligand's_intrinsic_charge_e": -0.44, "ligand's_Bader_charge_e": -0.61, "electronic_energy_to_part_the_unrelaxed_fragments_kJ_per_mol": 402, "their_relaxation_afterwards_kJ_per_mol": {"the rest": -79, "the ligand": -18}}, "ceilings_on_the_rate": {"method": "A rough ceiling, as no path was searched: the equilibrium constant, times the rate at which the two products would rejoin if every collision of hard spheres 5 Å across did so, and at most kT/h. A barrier to rejoining, a change of spin or the need to line up makes the real rate lower, perhaps by powers of ten. It's the forward rate alone, in the high-pressure limit, so a small molecule at a reactor's pressure can be far slower, and a surface far faster. The rates aren't checked against measurements, and an error of 10 kJ/mol changes one 8-fold at 300 °C. The methods share their entropies, whose error can be tenfold too, and isn't in the spread.", "200 °C": {"log10_of_the_rate_per_s": {"ωB97M-V": -10.8, "PBE0-D3(BJ)": -9.3, "r²SCAN-D4": -9.1, "ωB97M(2)": -13.2}, "spread_across_methods_in_powers_of_ten": 4.0, "in_ωB97M-V": {"set_by": "the products' parting", "ΔH_kJ_per_mol": 300, "log10_of_the_prefactor_of_exp(−ΔH/RT)_per_s": 22.3}}, "300 °C": {"log10_of_the_rate_per_s": {"ωB97M-V": -5.0, "PBE0-D3(BJ)": -3.8, "r²SCAN-D4": -3.6, "ωB97M(2)": -7.0}, "spread_across_methods_in_powers_of_ten": 3.3, "in_ωB97M-V": {"set_by": "the products' parting", "ΔH_kJ_per_mol": 299, "log10_of_the_prefactor_of_exp(−ΔH/RT)_per_s": 22.3}}, "400 °C": {"log10_of_the_rate_per_s": {"ωB97M-V": -1.0, "PBE0-D3(BJ)": 0.1, "r²SCAN-D4": 0.2, "ωB97M(2)": -2.6}, "spread_across_methods_in_powers_of_ten": 2.8, "in_ωB97M-V": {"set_by": "the products' parting", "ΔH_kJ_per_mol": 299, "log10_of_the_prefactor_of_exp(−ΔH/RT)_per_s": 22.2}}}, "species": [{"species": "Sc(iPrCp)3", "name": "tris(isopropylcyclopentadienyl)scandium", "formula": "C24H33Sc", "spin": "singlet", "starts_relaxed": {"by the learned potential": 48, "by DFT, until clearly higher": 2}, "in_PBE0-D3(BJ)": {"bonds_to_the_centre": [{"ligand": "iPrCp", "count": 1, "binds": "by 5 of its 5 possible donor atoms", "distances_Å": {"Sc–C": [2.492, 2.501, 2.567, 2.623, 2.675]}, "sum_of_those_bonds'_orders": 0.96, "ligand's_intrinsic_charge_e": -0.44}, {"ligand": "iPrCp", "count": 1, "binds": "by 5 of its 5 possible donor atoms", "distances_Å": {"Sc–C": [2.483, 2.522, 2.548, 2.622, 2.65]}, "sum_of_those_bonds'_orders": 0.97, "ligand's_intrinsic_charge_e": -0.44}, {"ligand": "iPrCp", "count": 1, "binds": "by 5 of its 5 possible donor atoms", "distances_Å": {"Sc–C": [2.491, 2.507, 2.558, 2.603, 2.654]}, "sum_of_those_bonds'_orders": 0.96, "ligand's_intrinsic_charge_e": -0.43}], "angles_degrees": {"iPrCp–Sc–iPrCp": [120]}, "centre's_charge_e": {"intrinsic": 1.31, "Bader": 1.82}, "dipole_moment_D": 0.26, "highest_filled_level_eV": -5.18, "orbital_gap_eV": 3.9, "zero_point_energy_kJ_per_mol": 1329.2, "entropy_at_298_K_J_per_mol_K": 712, "strongest_harmonic_infrared_bands_[cm⁻¹,km/mol]": [[315, 112], [801, 309], [3040, 136], [3115, 130], [3120, 100]], "atoms_Å": "Sc 0.000 0.000 0.000; C -1.731 1.778 -0.308; C -1.248 1.629 -1.634; C -2.033 1.194 -2.837; C -2.785 -0.110 -2.616; C -2.992 2.301 -3.274; C 0.070 2.105 -1.649; C 0.425 2.508 -0.350; C -0.706 2.343 0.474; H -2.730 1.550 0.028; H -1.316 1.038 -3.651; H -3.518 -0.008 -1.813; H -3.325 -0.409 -3.518; H -2.104 -0.921 -2.349; H -3.521 2.021 -4.188; H -3.735 2.491 -2.496; H -2.456 3.233 -3.456; H 0.717 2.101 -2.512; H 1.380 2.911 -0.044; H -0.768 2.605 1.517; C -0.724 -1.936 1.445; C -1.876 -1.115 1.454; C -3.247 -1.471 0.952; C -3.246 -2.700 0.057; C -4.202 -1.672 2.128; C -1.541 0.057 2.155; C -0.194 -0.014 2.540; C 0.312 -1.261 2.115; H -0.663 -2.920 1.011; H -3.626 -0.626 0.366; H -2.562 -2.589 -0.786; H -4.244 -2.885 -0.343; H -2.945 -3.588 0.618; H -5.212 -1.893 1.775; H -3.867 -2.505 2.750; H -4.246 -0.783 2.758; H -2.202 0.893 2.322; H 0.352 0.739 3.091; H 1.307 -1.635 2.296; C 2.004 -0.143 -1.501; C 2.367 -0.995 -0.430; C 3.515 -0.797 0.517; C 3.542 0.605 1.113; C 4.839 -1.115 -0.173; C 1.525 -2.116 -0.490; C 0.614 -1.944 -1.545; C 0.930 -0.730 -2.192; H 2.489 0.786 -1.754; H 3.388 -1.512 1.338; H 4.372 0.716 1.814; H 2.617 0.830 1.651; H 3.666 1.358 0.331; H 4.833 -2.126 -0.584; H 5.675 -1.030 0.525; H 5.016 -0.422 -0.999; H 1.541 -2.940 0.206; H -0.160 -2.639 -1.837; H 0.442 -0.335 -3.068"}}, {"species": "Sc(iPrCp)2", "name": "bis(isopropylcyclopentadienyl)scandium", "formula": "C16H22Sc", "spin": "doublet", "⟨S²⟩_in_ωB97M-V": 0.751, "starts_relaxed": {"by the learned potential": 32, "by DFT, until clearly higher": 3}, "in_PBE0-D3(BJ)": {"bonds_to_the_centre": [{"ligand": "iPrCp", "count": 1, "binds": "by 5 of its 5 possible donor atoms", "distances_Å": {"Sc–C": [2.397, 2.411, 2.424, 2.47, 2.471]}, "sum_of_those_bonds'_orders": 1.06, "ligand's_intrinsic_charge_e": -0.56}, {"ligand": "iPrCp", "count": 1, "binds": "by 5 of its 5 possible donor atoms", "distances_Å": {"Sc–C": [2.395, 2.398, 2.438, 2.446, 2.486]}, "sum_of_those_bonds'_orders": 1.07, "ligand's_intrinsic_charge_e": -0.56}], "angles_degrees": {"iPrCp–Sc–iPrCp": [164]}, "centre's_charge_e": {"intrinsic": 1.12, "Bader": 1.51}, "centre's_intrinsic_spin_population": 0.85, "dipole_moment_D": 1.08, "highest_filled_level_eV": -3.47, "orbital_gap_eV": 2.67, "zero_point_energy_kJ_per_mol": 879.9, "entropy_at_298_K_J_per_mol_K": 579, "strongest_harmonic_infrared_bands_[cm⁻¹,km/mol]": [[743, 103], [1040, 52], [3043, 77], [3116, 91], [3126, 95]], "atoms_Å": "Sc 0.000 0.000 0.000; C -1.132 -0.620 2.036; C -1.700 0.630 1.678; C -1.532 1.915 2.441; C -0.052 2.257 2.605; C -2.275 3.075 1.797; C -2.386 0.443 0.461; C -2.247 -0.907 0.062; C -1.475 -1.576 1.041; H -0.571 -0.821 2.938; H -1.950 1.763 3.444; H 0.410 2.418 1.622; H 0.493 1.460 3.113; H 0.084 3.176 3.179; H -3.341 2.864 1.701; H -2.162 3.981 2.394; H -1.880 3.282 0.799; H -2.919 1.208 -0.084; H -2.678 -1.352 -0.823; H -1.242 -2.630 1.061; C 1.519 1.523 -1.149; C 0.628 1.078 -2.150; C -0.286 1.960 -2.952; C 0.462 2.544 -4.150; C -1.551 1.247 -3.408; C 0.811 -0.316 -2.285; C 1.817 -0.736 -1.380; C 2.262 0.411 -0.672; H 1.633 2.550 -0.829; H -0.582 2.796 -2.307; H -0.174 3.232 -4.711; H 1.356 3.083 -3.831; H 0.778 1.745 -4.826; H -1.312 0.421 -4.083; H -2.108 0.837 -2.563; H -2.206 1.932 -3.949; H 0.273 -0.961 -2.965; H 2.206 -1.739 -1.285; H 3.054 0.442 0.062"}}, {"species": "iPrCp", "name": "isopropylcyclopentadienyl radical", "formula": "C8H11", "smiles": "CC(C)C1=CC=C[CH]1", "spin": "doublet", "⟨S²⟩_in_ωB97M-V": 0.766}], "run_times": ["search over shapes, conformers and spins, with the learned potential OrbMol-v2, 3 runs (19 to 58 atoms): 40 to 1,182 s each on 4 vCPUs (AMD EPYC).", "PBE0-D3(BJ) relaxations and vibrations, in the DFT code (58 atoms): 1,519 s on 32 vCPUs (Intel Xeon).", "single points in four functionals, with PBE0's charges and bond orders, in the DFT code (58 atoms): 720 s on 32 vCPUs (AMD EPYC).", "PBE0-D3(BJ) relaxations and vibrations, in the DFT code (39 atoms): 3,482 s on 16 vCPUs (AMD EPYC).", "single points in four functionals, with PBE0's charges and bond orders, in the DFT code (39 atoms): 937 s on 16 vCPUs (AMD EPYC).", "PBE0-D3(BJ) relaxations and vibrations, in the DFT code (19 atoms): 66 s on 8 vCPUs (AMD EPYC).", "single points in four functionals, with PBE0's charges and bond orders, in the DFT code (19 atoms): 61 s on 8 vCPUs (AMD EPYC).", "PBE0-D3(BJ) single points of the two unrelaxed fragments, in the DFT code (39 atoms): 66 s on 16 vCPUs (AMD EPYC)."]}